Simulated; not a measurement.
{"series": "Films of ScIr3 (space group Pm-3m) with diffuse faces", "what_changes": "the face and the current's direction", "about": "These values are gathered from the members' own records, and the series may have further members that aren't given here. A pair of members is compared in the methods that have both. The methods disagree on it if two put it in opposite orders, each by more than any stated margin, and it's otherwise too close to tell if one is within that margin. Signs are counted likewise. A percentage is null where the mean size is within the margin. Agreement between methods doesn't show that they're right.", "quantities": [{"quantity": "the resistivity at 10 nm and 295 K, in µΩ cm", "methods_and_checks": ["Plane-wave PAW DFT, on perfect crystals, each at its functional's own 0 K lattice. Each film or square line is a flawless single crystal at 295 K, with the bulk's bands, and with walls that are assumed to scatter every electron diffusely. Grain boundaries, liners, surface states and confinement are left out, so the narrowest widths only show that model's limit. It's solved in the relaxation-time approximation, in which each state takes the transport time of the nearest patch of the Fermi surface in the bulk's full Boltzmann solution for scattering by phonons. A mean is over 192 evenly spread orientations, as for long grains in series. This model passed its lab check on elemental metals' films. With diffuse faces the main method differed from 16 measured rises in resistivity of thin single-crystal films, of 6 elemental metals and nearly all from one laboratory, by 39% on average (12 too low), where our limit for passing is 50%, and gave about half of the one magnet's. It differed from 12 less certain values by a factor of 1.5 on average. An earlier study of this model missed a stricter limit on more films. Lines are unchecked. No compound has a firm check. The indices count a conventional cell whose a, b and c are 3.92, 3.92 and 3.92 Å."], "members": [{"member": "(001), with the current along [100]", "r²SCAN": 25.1, "PBEsol": 21.9, "RPBE": 26.8, "r²SCAN with spin–orbit coupling": 31.8}, {"member": "(001), with the current at right angles to [100]", "r²SCAN": 25.1, "PBEsol": 21.9, "RPBE": 26.8, "r²SCAN with spin–orbit coupling": 31.8}, {"member": "(110), with the current along [001]", "r²SCAN": 24.9, "PBEsol": 21.8, "RPBE": 26.6, "r²SCAN with spin–orbit coupling": 31.6}, {"member": "(110), with the current at right angles to [001]", "r²SCAN": 23.8, "PBEsol": 20.9, "RPBE": 25.6, "r²SCAN with spin–orbit coupling": 31.0}, {"member": "(111), with the current along [10-1]", "r²SCAN": 24.4, "PBEsol": 21.4, "RPBE": 26.1, "r²SCAN with spin–orbit coupling": 31.5}, {"member": "(111), with the current at right angles to [10-1]", "r²SCAN": 24.4, "PBEsol": 21.4, "RPBE": 26.1, "r²SCAN with spin–orbit coupling": 31.5}], "agreement": {"margin": 0.2, "all methods": {"on_each_member's_sign": {"agree": 6, "disagree": 0}, "on_each_pair's_order": {"agree": 9, "disagree": 0, "too_close_to_tell": 6}}, "PBEsol against r²SCAN": {"on_each_member's_sign": {"agree": 6, "disagree": 0}, "on_each_pair's_order": {"agree": 11, "disagree": 0, "too_close_to_tell": 4}, "mean_difference": -3.07, "mean_absolute_difference_as_percent_of_the_mean_size": 12.5, "mean_absolute_difference_in_changes_between_members_as_percent_of_their_mean_size": 24.2}, "RPBE against r²SCAN": {"on_each_member's_sign": {"agree": 6, "disagree": 0}, "on_each_pair's_order": {"agree": 11, "disagree": 0, "too_close_to_tell": 4}, "mean_difference": 1.72, "mean_absolute_difference_as_percent_of_the_mean_size": 7.0, "mean_absolute_difference_in_changes_between_members_as_percent_of_their_mean_size": 5.5}, "r²SCAN with spin–orbit coupling against r²SCAN": {"on_each_member's_sign": {"agree": 6, "disagree": 0}, "on_each_pair's_order": {"agree": 9, "disagree": 0, "too_close_to_tell": 6}, "mean_difference": 6.92, "mean_absolute_difference_as_percent_of_the_mean_size": 28.1, "mean_absolute_difference_in_changes_between_members_as_percent_of_their_mean_size": 45.1}}}]}